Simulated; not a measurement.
{"formula": "Sr4Al6O12Te", "space_group": "I-43m", "property": "electric field gradients and quadrupole couplings", "method": {"name": "r²SCAN", "program": "dft", "known_error": "In our tests on 74 crystals, 83 quadrupole couplings of various elements lay typically 10% from the measured ones, and within 25% four times in five, though small ones can be far off."}, "notes": ["The gradients are for atoms at rest. Vzz is the tensor's principal value of largest size. A coupling is the size of eQVzz/h, for the isotope's tabulated quadrupole moment Q (Stone, IAEA, INDC(NDS)-0833, 2021).", "Spin–orbit coupling is left out, which can move the gradients at and beside Te. In our tests it moved some heavy elements' by next to nothing, and Bi's in Bi₂Se₃ by over half.", "The remaining notes are on the crystal's structure and ground state.", "The gap in r²SCAN is typically 20 to 30% too narrow, by our tests.", "With spin–orbit coupling a gap in r²SCAN is usually too narrow, so it needn't be nearer the real one than the gap without."], "values": {"sites": {"Sr": {"Vzz_1e21_V_per_m2": 6.66, "asymmetry": 0.0, "isotope": "87Sr", "quadrupole_coupling_size_MHz": 49.1, "highest_NQR_line_MHz": 8.19}, "Al": {"Vzz_1e21_V_per_m2": 1.41, "asymmetry": 0.0, "Vzz_axis": "along ⟨100⟩", "isotope": "27Al", "quadrupole_coupling_size_MHz": 4.99, "highest_NQR_line_MHz": 1.5}, "O": {"Vzz_1e21_V_per_m2": 2.23, "asymmetry": 0.73, "isotope": "17O", "quadrupole_coupling_size_MHz": 1.38, "highest_NQR_line_MHz": 0.383}, "Te": {"Vzz_1e21_V_per_m2": 0.0}}}, "structure": {"cell": {"a": 9.393}, "sites": [["Sr", "8c", 0.2075, 0.2075, 0.2075], ["Al", "12d", 0.25, 0.5, 0], ["O", "24g", 0.1563, 0.1563, 0.465], ["Te", "2a", 0, 0, 0]], "relaxed_in": "r²SCAN", "starting_structure": "a calculated one from the Materials Project"}, "ground_state": {"method": "r²SCAN", "program": "dft", "energy_above_hull_meV_per_atom": 0, "magnetic_order": "none"}, "notes_on_the_results": {"notes": ["By Löwdin's projections, Al's p orbital along the axis of Vzz holds 0.37 electrons, and the two across it 0.42 each on average. These counts move charge from anions to cations, so they compare only between sites with like neighbours, and to about 0.03 electron. So small an imbalance says little about the gradient."]}, "run_times": {"this_property": ["r²SCAN single point with electric field gradients (23 atoms, 5×5×5 k-mesh): 19 s on 4 vCPUs (AMD EPYC).", "r²SCAN single point (23 atoms, 5×5×5 k-mesh): 26 s on 4 vCPUs (AMD EPYC).", "Together these used 3.0 vCPU-minutes."]}}